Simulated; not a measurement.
{"material": "amorphous Si₀.₉La₀.₁O₁.₄₂N₀.₃₅ on 4H-SiC", "family": "amorphous insulators on GaN and silicon carbide", "design": {"channel": "4H-SiC", "host": "Si", "guest": "La", "share": 0.1, "nitrogen": 0.2}, "what": "one periodic stack of amorphous Si₀.₉La₀.₁O₁.₄₂N₀.₃₅ and 4H-SiC(0001), with two interfaces", "formula": "La4C120H24N16O64Si155", "method": "Quenched from the melt with the learned potential PET-MAD, and partly relaxed in r²SCAN with the channel's inner planes held. The barriers use this stack's line-up, HSE06 edges for the channel, and dielectric-dependent PBE0 edges for the vibrating glass. The channel is two mirrored halves, whose backs are capped with hydrogen and face each other across a gap.", "check_against_measurements": {"summary": "Barriers for holes were compared with 18 photoemission values from three groups, mostly of simple oxides on GaN. A change of insulator within one group's values was 0.63 eV off, against 1.03 eV for predicting no change, but among the metal oxides alone it was hardly better than predicting no change. Barriers for electrons failed the same check (1.6 eV off, no better than no change), and oxynitrides, the interface's own dipole and the other properties are unchecked.", "properties": {"barrier for holes": {"bar": "missed, with an error in a change of 0.63 eV, where 0.5 was allowed and predicting no change gives 1.03", "least_change_taken_as_resolved": "0.65 eV"}}, "failed": {"barrier for electrons": "an error in a change of 1.63 eV, against a bar of 0.50 and 1.60 for predicting no change"}}, "known_limit": "Against 12 measured cases on GaN and SiC, ten of this method's conduction edges were within about 0.8 eV, as often high as low. MgO's was about 3 eV too low, and that of an oxide of Al and Ti 1.5 eV too high. So a change in the barrier for electrons between insulators was no better than predicting none.", "caveats": ["By our own rule, a cell is partly crystallised if its cations' strongest Bragg peak is over half a perfect crystal's. Glassy ones have 0.15 to 0.4 of it, and some lie between.", "The hybrid's gaps of these glasses can miss those of real films by about 2 eV either way. Silica's is 9.9 eV against a measured 8.9 (Afanas'ev and Stesmans, 2000), and MgO's barriers on GaN are 2.3 eV for holes and 0.1 for electrons, against a measured 1.2 and 2.8 (Supardan and colleagues, 2019)."], "against_photoemission": "This very pair wasn't compared. In the check's SiO₂ on 4H-SiC, the insulator's conduction edge over the channel's valence edge is 0.13 eV above one group's measured value, and the barrier for holes is 0.88 eV above one group's measured value. Nitrogen moves the valence edge, and this design may miss by another amount.", "quench_ps": 13.8, "partly_crystallised": false, "strongest_bragg_peak_of_the_cations": 0.209, "barriers_ev": {"electrons": 3.001, "holes": 0.827}, "r2scan_gap_at_one_k_point_ev": 0.487, "largest_force_left_ev_angstrom": 0.069, "structure_from_learned_potential": {"lattice_angstrom": [[9.228, 5.328, 0.0], [-9.228, 5.328, 0.0], [0.0, 0.0, 45.426]], "sites_fractional": [["Si", 0.9982, 0.5029, 0.6013], ["Si", 0.1634, 0.8292, 0.6045], ["Si", 0.0045, 0.0012, 0.6044], ["Si", 0.163, 0.3369, 0.6031], ["Si", 0.3335, 0.6729, 0.6045], ["Si", 0.3273, 0.1715, 0.605], ["Si", 0.5029, 0.5021, 0.6044], ["Si", 0.6642, 0.8279, 0.6038], ["Si", 0.5134, 0.0056, 0.6022], ["Si", 0.6608, 0.3332, 0.6015], ["Si", 0.8325, 0.6667, 0.6033], ["Si", 0.8347, 0.1735, 0.6014], ["C", 0.1671, 0.668, 0.5892], ["C", 0.3355, 0.0018, 0.593], ["C", 0.1638, 0.1696, 0.5894], ["C", 0.334, 0.5042, 0.5918], ["C", 0.5004, 0.8335, 0.5895], ["C", 0.4947, 0.3336, 0.5891], ["C", 0.6661, 0.6662, 0.5884], ["C", 0.8335, 0.0016, 0.5921], ["C", 0.6705, 0.1726, 0.5872], ["C", 0.8311, 0.4999, 0.589], ["C", 0.0018, 0.8345, 0.5898], ["C", 0.9996, 0.3365, 0.588], ["Si", 0.167, 0.6672, 0.5476], ["Si", 0.3335, 0.0004, 0.549], ["Si", 0.1664, 0.1673, 0.5479], ["Si", 0.3339, 0.501, 0.5486], ["Si", 0.4998, 0.8326, 0.5478], ["Si", 0.4987, 0.3335, 0.5478], ["Si", 0.6662, 0.6661, 0.5477], ["Si", 0.8334, 1.0, 0.5485], ["Si", 0.6675, 0.1679, 0.5466], ["Si", 0.8327, 0.5001, 0.5476], ["Si", 0.0005, 0.8336, 0.5481], ["Si", 0.9996, 0.3336, 0.547], ["C", 0.1667, 0.5, 0.5341], ["C", 0.3333, 0.8333, 0.5341], ["C", 0.1667, 1.0, 0.5341], ["C", 0.3333, 0.3333, 0.5341], ["C", 0.5, 0.6667, 0.5341], ["C", 0.5, 0.1667, 0.5341], ["C", 0.6667, 0.5, 0.5341], ["C", 0.8333, 0.8333, 0.5341], ["C", 0.6667, 1.0, 0.5341], ["C", 0.8333, 0.3333, 0.5341], ["C", 0.0, 0.6667, 0.5341], ["C", 0.0, 0.1667, 0.5341], ["Si", 0.1667, 0.5, 0.4924], ["Si", 0.3333, 0.8333, 0.4924], ["Si", 0.1667, 1.0, 0.4924], ["Si", 0.3333, 0.3333, 0.4924], ["Si", 0.5, 0.6667, 0.4924], ["Si", 0.5, 0.1667, 0.4924], ["Si", 0.6667, 0.5, 0.4924], ["Si", 0.8333, 0.8333, 0.4924], ["Si", 0.6667, 1.0, 0.4924], ["Si", 0.8333, 0.3333, 0.4924], ["Si", 0.0, 0.6667, 0.4924], ["Si", 0.0, 0.1667, 0.4924], ["C", 0.1667, 0.6667, 0.4785], ["C", 0.3333, 0.0, 0.4785], ["C", 0.1667, 0.1667, 0.4785], ["C", 0.3333, 0.5, 0.4785], ["C", 0.5, 0.8333, 0.4785], ["C", 0.5, 0.3333, 0.4785], ["C", 0.6667, 0.6667, 0.4785], ["C", 0.8333, 0.0, 0.4785], ["C", 0.6667, 0.1667, 0.4785], ["C", 0.8333, 0.5, 0.4785], ["C", 0.0, 0.8333, 0.4785], ["C", 0.0, 0.3333, 0.4785], ["Si", 0.1667, 0.6667, 0.437], ["Si", 0.3333, 0.0, 0.437], ["Si", 0.1667, 0.1667, 0.437], ["Si", 0.3333, 0.5, 0.437], ["Si", 0.5, 0.8333, 0.437], ["Si", 0.5, 0.3333, 0.437], ["Si", 0.6667, 0.6667, 0.437], ["Si", 0.8333, 0.0, 0.437], ["Si", 0.6667, 0.1667, 0.437], ["Si", 0.8333, 0.5, 0.437], ["Si", 0.0, 0.8333, 0.437], ["Si", 0.0, 0.3333, 0.437], ["C", 1.0, 0.5, 0.4233], ["C", 0.1667, 0.8333, 0.4233], ["C", 0.0, 0.0, 0.4233], ["C", 0.1667, 0.3333, 0.4233], ["C", 0.3333, 0.6667, 0.4233], ["C", 0.3333, 0.1667, 0.4233], ["C", 0.5, 0.5, 0.4233], ["C", 0.6667, 0.8333, 0.4233], ["C", 0.5, 1.0, 0.4233], ["C", 0.6667, 0.3333, 0.4233], ["C", 0.8333, 0.6667, 0.4233], ["C", 0.8333, 0.1667, 0.4233], ["Si", 1.0, 0.5, 0.3816], ["Si", 0.1667, 0.8333, 0.3816], ["Si", 0.0, 0.0, 0.3816], ["Si", 0.1667, 0.3333, 0.3816], ["Si", 0.3333, 0.6667, 0.3816], ["Si", 0.3333, 0.1667, 0.3816], ["Si", 0.5, 0.5, 0.3816], ["Si", 0.6667, 0.8333, 0.3816], ["Si", 0.5, 1.0, 0.3816], ["Si", 0.6667, 0.3333, 0.3816], ["Si", 0.8333, 0.6667, 0.3816], ["Si", 0.8333, 0.1667, 0.3816], ["C", 0.1667, 0.6667, 0.3677], ["C", 0.3333, 0.0, 0.3677], ["C", 0.1667, 0.1667, 0.3677], ["C", 0.3333, 0.5, 0.3677], ["C", 0.5, 0.8333, 0.3677], ["C", 0.5, 0.3333, 0.3677], ["C", 0.6667, 0.6667, 0.3677], ["C", 0.8333, 0.0, 0.3677], ["C", 0.6667, 0.1667, 0.3677], ["C", 0.8333, 0.5, 0.3677], ["C", 0.0, 0.8333, 0.3677], ["C", 0.0, 0.3333, 0.3677], ["H", 0.1667, 0.6667, 0.3441], ["H", 0.3333, 0.0, 0.3441], ["H", 0.1667, 0.1667, 0.3441], ["H", 0.3333, 0.5, 0.3441], ["H", 0.5, 0.8333, 0.3441], ["H", 0.5, 0.3333, 0.3441], ["H", 0.6667, 0.6667, 0.3441], ["H", 0.8333, 0.0, 0.3441], ["H", 0.6667, 0.1667, 0.3441], ["H", 0.8333, 0.5, 0.3441], ["H", 0.0, 0.8333, 0.3441], ["H", 0.0, 0.3333, 0.3441], ["Si", 0.9952, 0.4984, 0.0014], ["Si", 0.1696, 0.8421, 0.998], ["Si", 0.0007, 0.0029, 0.0011], ["Si", 0.1706, 0.3435, 0.9995], ["Si", 0.3337, 0.669, 0.007], ["Si", 0.3276, 0.1658, 0.9948], ["Si", 0.5042, 0.5015, 0.0014], ["Si", 0.6649, 0.8345, 0.0007], ["Si", 0.5046, 0.0113, 0.0002], ["Si", 0.668, 0.3374, 0.0018], ["Si", 0.8334, 0.6687, 0.0003], ["Si", 0.8443, 0.1726, 0.9981], ["C", 0.1659, 0.6701, 0.0121], ["C", 0.3343, 0.0048, 0.0127], ["C", 0.1678, 0.1725, 0.0128], ["C", 0.3395, 0.5049, 0.0145], ["C", 0.4996, 0.8387, 0.0137], ["C", 0.4958, 0.3308, 0.0134], ["C", 0.668, 0.67, 0.0144], ["C", 0.8318, 0.0016, 0.0134], ["C", 0.675, 0.1726, 0.0132], ["C", 0.8341, 0.5047, 0.0152], ["C", 0.0013, 0.8348, 0.0132], ["C", 0.0025, 0.3369, 0.0149], ["Si", 0.1661, 0.6677, 0.0558], ["Si", 0.3332, 0.0019, 0.0547], ["Si", 0.1674, 0.1679, 0.0546], ["Si", 0.3344, 0.4999, 0.0565], ["Si", 0.5002, 0.8347, 0.0563], ["Si", 0.4981, 0.3316, 0.0551], ["Si", 0.6674, 0.6672, 0.0558], ["Si", 0.8334, 0.0009, 0.0553], ["Si", 0.6688, 0.1682, 0.0552], ["Si", 0.8332, 0.5006, 0.0561], ["Si", 0.0004, 0.8337, 0.0552], ["Si", 0.9995, 0.3326, 0.0557], ["C", 0.1667, 0.5, 0.0692], ["C", 0.3333, 0.8333, 0.0692], ["C", 0.1667, 1.0, 0.0692], ["C", 0.3333, 0.3333, 0.0692], ["C", 0.5, 0.6667, 0.0692], ["C", 0.5, 0.1667, 0.0692], ["C", 0.6667, 0.5, 0.0692], ["C", 0.8333, 0.8333, 0.0692], ["C", 0.6667, 1.0, 0.0692], ["C", 0.8333, 0.3333, 0.0692], ["C", 0.0, 0.6667, 0.0692], ["C", 0.0, 0.1667, 0.0692], ["Si", 0.1667, 0.5, 0.1109], ["Si", 0.3333, 0.8333, 0.1109], ["Si", 0.1667, 1.0, 0.1109], ["Si", 0.3333, 0.3333, 0.1109], ["Si", 0.5, 0.6667, 0.1109], ["Si", 0.5, 0.1667, 0.1109], ["Si", 0.6667, 0.5, 0.1109], ["Si", 0.8333, 0.8333, 0.1109], ["Si", 0.6667, 1.0, 0.1109], ["Si", 0.8333, 0.3333, 0.1109], ["Si", 0.0, 0.6667, 0.1109], ["Si", 0.0, 0.1667, 0.1109], ["C", 0.1667, 0.6667, 0.1247], ["C", 0.3333, 0.0, 0.1247], ["C", 0.1667, 0.1667, 0.1247], ["C", 0.3333, 0.5, 0.1247], ["C", 0.5, 0.8333, 0.1247], ["C", 0.5, 0.3333, 0.1247], ["C", 0.6667, 0.6667, 0.1247], ["C", 0.8333, 0.0, 0.1247], ["C", 0.6667, 0.1667, 0.1247], ["C", 0.8333, 0.5, 0.1247], ["C", 0.0, 0.8333, 0.1247], ["C", 0.0, 0.3333, 0.1247], ["Si", 0.1667, 0.6667, 0.1663], ["Si", 0.3333, 0.0, 0.1663], ["Si", 0.1667, 0.1667, 0.1663], ["Si", 0.3333, 0.5, 0.1663], ["Si", 0.5, 0.8333, 0.1663], ["Si", 0.5, 0.3333, 0.1663], ["Si", 0.6667, 0.6667, 0.1663], ["Si", 0.8333, 0.0, 0.1663], ["Si", 0.6667, 0.1667, 0.1663], ["Si", 0.8333, 0.5, 0.1663], ["Si", 0.0, 0.8333, 0.1663], ["Si", 0.0, 0.3333, 0.1663], ["C", 1.0, 0.5, 0.18], ["C", 0.1667, 0.8333, 0.18], ["C", 0.0, 0.0, 0.18], ["C", 0.1667, 0.3333, 0.18], ["C", 0.3333, 0.6667, 0.18], ["C", 0.3333, 0.1667, 0.18], ["C", 0.5, 0.5, 0.18], ["C", 0.6667, 0.8333, 0.18], ["C", 0.5, 1.0, 0.18], ["C", 0.6667, 0.3333, 0.18], ["C", 0.8333, 0.6667, 0.18], ["C", 0.8333, 0.1667, 0.18], ["Si", 1.0, 0.5, 0.2217], ["Si", 0.1667, 0.8333, 0.2217], ["Si", 0.0, 0.0, 0.2217], ["Si", 0.1667, 0.3333, 0.2217], ["Si", 0.3333, 0.6667, 0.2217], ["Si", 0.3333, 0.1667, 0.2217], ["Si", 0.5, 0.5, 0.2217], ["Si", 0.6667, 0.8333, 0.2217], ["Si", 0.5, 1.0, 0.2217], ["Si", 0.6667, 0.3333, 0.2217], ["Si", 0.8333, 0.6667, 0.2217], ["Si", 0.8333, 0.1667, 0.2217], ["C", 0.1667, 0.6667, 0.2356], ["C", 0.3333, 0.0, 0.2356], ["C", 0.1667, 0.1667, 0.2356], ["C", 0.3333, 0.5, 0.2356], ["C", 0.5, 0.8333, 0.2356], ["C", 0.5, 0.3333, 0.2356], ["C", 0.6667, 0.6667, 0.2356], ["C", 0.8333, 0.0, 0.2356], ["C", 0.6667, 0.1667, 0.2356], ["C", 0.8333, 0.5, 0.2356], ["C", 0.0, 0.8333, 0.2356], ["C", 0.0, 0.3333, 0.2356], ["H", 0.1667, 0.6667, 0.2592], ["H", 0.3333, 0.0, 0.2592], ["H", 0.1667, 0.1667, 0.2592], ["H", 0.3333, 0.5, 0.2592], ["H", 0.5, 0.8333, 0.2592], ["H", 0.5, 0.3333, 0.2592], ["H", 0.6667, 0.6667, 0.2592], ["H", 0.8333, 0.0, 0.2592], ["H", 0.6667, 0.1667, 0.2592], ["H", 0.8333, 0.5, 0.2592], ["H", 0.0, 0.8333, 0.2592], ["H", 0.0, 0.3333, 0.2592], ["O", 0.5218, 0.4997, 0.9648], ["Si", 0.237, 0.9911, 0.9379], ["O", 0.4295, 0.0886, 0.719], ["O", 0.14, 0.7901, 0.7481], ["N", 0.5249, 0.4999, 0.6427], ["O", 0.9683, 0.7723, 0.863], ["O", 0.6251, 0.2123, 0.917], ["O", 0.6409, 0.8255, 0.9654], ["O", 0.632, 0.4621, 0.9175], ["O", 0.6808, 0.7057, 0.8674], ["O", 0.7632, 0.5992, 0.8255], ["O", 0.8467, 0.4399, 0.8944], ["Si", 0.115, 0.553, 0.8258], ["Si", 0.6678, 0.4965, 0.9518], ["Si", 0.1157, 0.8151, 0.8824], ["N", 0.6877, 0.8936, 0.7266], ["O", 0.8195, 0.9382, 0.9223], ["O", 0.0609, 0.42, 0.9159], ["La", 0.895, 0.1485, 0.716], ["Si", 0.8647, 0.6037, 0.7979], ["O", 0.6514, 0.0126, 0.7781], ["Si", 0.668, 0.1768, 0.6528], ["N", 0.6283, 0.3007, 0.639], ["Si", 0.0692, 0.1293, 0.7752], ["O", 0.5268, 0.0314, 0.9653], ["O", 0.2657, 0.2218, 0.8812], ["Si", 0.5789, 0.882, 0.7544], ["Si", 0.8187, 0.7395, 0.8471], ["La", 0.9249, 0.6539, 0.6839], ["O", 0.5882, 0.3234, 0.8672], ["Si", 0.3512, 0.3591, 0.7747], ["O", 0.0697, 0.1646, 0.919], ["Si", 0.1065, 0.4179, 0.7684], ["O", 0.933, 0.7614, 0.7827], ["O", 0.0866, 0.679, 0.9029], ["O", 0.3514, 0.2469, 0.7978], ["O", 0.4768, 0.3913, 0.7505], ["O", 0.4052, 0.512, 0.8755], ["O", 0.6758, 0.1871, 0.688], ["Si", 0.6523, 0.4894, 0.747], ["N", 0.0893, 0.5032, 0.8597], ["N", 0.2341, 0.7718, 0.6985], ["O", 0.9291, 0.831, 0.7267], ["O", 0.5882, 0.0232, 0.6352], ["La", 0.3295, 0.3842, 0.9226], ["O", 0.2566, 0.856, 0.8602], ["O", 0.4937, 0.2931, 0.6885], ["O", 0.7, 0.4341, 0.7174], ["N", 0.8246, 0.664, 0.6401], ["O", 0.5953, 0.9576, 0.9178], ["Si", 0.6749, 0.355, 0.8969], ["Si", 0.92, 0.0427, 0.8333], ["N", 0.295, 0.6955, 0.8171], ["Si", 0.3609, 0.6405, 0.788], ["O", 0.1694, 0.8537, 0.9622], ["N", 0.7584, 0.4717, 0.7735], ["Si", 0.3811, 0.8331, 0.8428], ["Si", 0.0276, 0.3714, 0.9499], ["O", 0.7213, 0.2445, 0.802], ["O", 0.0325, 0.0069, 0.6397], ["O", 0.1315, 0.3425, 0.6387], ["Si", 0.0068, 0.3642, 0.6547], ["Si", 0.315, 0.9749, 0.6966], ["O", 0.3853, 0.5012, 0.7957], ["Si", 0.033, 0.8536, 0.7556], ["O", 0.8066, 0.6449, 0.9641], ["Si", 0.2554, 0.741, 0.7368], ["N", 0.1776, 0.3038, 0.7613], ["Si", 0.7451, 0.7751, 0.7219], ["Si", 0.1556, 0.1054, 0.6649], ["O", 0.6722, 0.3598, 0.9663], ["Si", 0.109, 0.0907, 0.8904], ["Si", 0.5239, 0.6792, 0.8784], ["O", 0.1797, 0.9951, 0.6871], ["O", 0.5066, 0.9874, 0.8279], ["Si", 0.6628, 0.0748, 0.8107], ["N", 0.3084, 0.151, 0.9573], ["O", 0.0001, 0.4974, 0.6378], ["O", 0.9866, 0.0607, 0.8662], ["O", 0.9969, 0.5882, 0.81], ["N", 0.8915, 0.1885, 0.9597], ["N", 0.1839, 0.3894, 0.9636], ["Si", 0.6495, 0.8536, 0.9303], ["O", 0.5483, 0.6992, 0.9147], ["O", 0.3642, 0.9785, 0.9203], ["Si", 0.5884, 0.2441, 0.7118], ["O", 0.6538, 0.7961, 0.6392], ["O", 0.7905, 0.0799, 0.8314], ["O", 0.8419, 0.2165, 0.6403], ["O", 0.0541, 0.1315, 0.8112], ["N", 0.2336, 0.5925, 0.7575], ["O", 0.5229, 0.7481, 0.7776], ["Si", 0.022, 0.5106, 0.8909], ["Si", 0.6767, 0.6671, 0.6546], ["N", 0.7233, 0.6944, 0.6895], ["O", 0.1287, 0.0214, 0.7648], ["O", 0.8459, 0.8724, 0.8263], ["O", 0.1045, 0.4249, 0.8039], ["O", 0.6684, 0.2207, 0.7425], ["N", 0.1263, 0.9522, 0.9057], ["O", 0.3923, 0.9675, 0.6658], ["O", 0.0827, 0.1711, 0.6857], ["O", 0.3326, 0.6982, 0.6412], ["O", 0.99, 0.9931, 0.9655], ["La", 0.4288, 0.3525, 0.8416], ["O", 0.981, 0.4805, 0.9658], ["Si", 0.283, 0.7928, 0.661], ["Si", 0.5299, 0.0534, 0.9299], ["Si", 0.4908, 0.33, 0.6548], ["O", 0.9883, 0.3807, 0.6883], ["O", 0.4753, 0.789, 0.8651], ["O", 0.9174, 0.0767, 0.7603], ["O", 0.1527, 0.796, 0.6409], ["Si", 0.938, 0.0718, 0.942], ["N", 0.3179, 0.1998, 0.6425], ["Si", 0.7709, 0.3185, 0.7695], ["O", 0.4223, 0.8611, 0.7432], ["O", 0.6828, 0.6515, 0.7476], ["O", 0.9371, 0.3552, 0.7577]]}, "structure_after_r2scan": {"lattice_angstrom": [[9.228, 5.328, 0.0], [-9.228, 5.328, 0.0], [0.0, 0.0, 45.426]], "sites_fractional": [["Si", 0.9975, 0.4999, 0.6013], ["Si", 0.1629, 0.8261, 0.6044], ["Si", 0.004, 0.998, 0.6043], ["Si", 0.1617, 0.3339, 0.6032], ["Si", 0.3327, 0.6696, 0.6043], ["Si", 0.3259, 0.1681, 0.6051], ["Si", 0.5019, 0.4983, 0.6046], ["Si", 0.6639, 0.8247, 0.6042], ["Si", 0.5118, 0.0016, 0.6021], ["Si", 0.6599, 0.33, 0.6017], ["Si", 0.8328, 0.664, 0.6034], ["Si", 0.8335, 0.1697, 0.6013], ["C", 0.1663, 0.665, 0.5889], ["C", 0.3347, 0.9991, 0.593], ["C", 0.1628, 0.1672, 0.5894], ["C", 0.3331, 0.5009, 0.5918], ["C", 0.5002, 0.8303, 0.5894], ["C", 0.4939, 0.3305, 0.589], ["C", 0.6657, 0.6634, 0.5885], ["C", 0.8329, 0.9985, 0.5922], ["C", 0.6694, 0.1695, 0.5872], ["C", 0.8305, 0.497, 0.589], ["C", 0.0014, 0.832, 0.5897], ["C", 0.9984, 0.3335, 0.588], ["Si", 0.1668, 0.6666, 0.5477], ["Si", 0.3334, 0.9999, 0.5491], ["Si", 0.1662, 0.1669, 0.5481], ["Si", 0.3337, 0.5005, 0.5488], ["Si", 0.4998, 0.8321, 0.548], ["Si", 0.4985, 0.333, 0.5479], ["Si", 0.6661, 0.6656, 0.5479], ["Si", 0.8333, 0.9994, 0.5486], ["Si", 0.6675, 0.1677, 0.5467], ["Si", 0.8325, 0.4995, 0.5477], ["Si", 0.0005, 0.833, 0.5482], ["Si", 0.9995, 0.3331, 0.5471], ["C", 0.1667, 0.5, 0.5341], ["C", 0.3333, 0.8333, 0.5341], ["C", 0.1667, 1.0, 0.5341], ["C", 0.3333, 0.3333, 0.5341], ["C", 0.5, 0.6667, 0.5341], ["C", 0.5, 0.1667, 0.5341], ["C", 0.6667, 0.5, 0.5341], ["C", 0.8333, 0.8333, 0.5341], ["C", 0.6667, 1.0, 0.5341], ["C", 0.8333, 0.3333, 0.5341], ["C", 0.0, 0.6667, 0.5341], ["C", 0.0, 0.1667, 0.5341], ["Si", 0.1667, 0.5, 0.4924], ["Si", 0.3333, 0.8333, 0.4924], ["Si", 0.1667, 1.0, 0.4924], ["Si", 0.3333, 0.3333, 0.4924], ["Si", 0.5, 0.6667, 0.4924], ["Si", 0.5, 0.1667, 0.4924], ["Si", 0.6667, 0.5, 0.4924], ["Si", 0.8333, 0.8333, 0.4924], ["Si", 0.6667, 1.0, 0.4924], ["Si", 0.8333, 0.3333, 0.4924], ["Si", 0.0, 0.6667, 0.4924], ["Si", 0.0, 0.1667, 0.4924], ["C", 0.1667, 0.6667, 0.4785], ["C", 0.3333, 0.0, 0.4785], ["C", 0.1667, 0.1667, 0.4785], ["C", 0.3333, 0.5, 0.4785], ["C", 0.5, 0.8333, 0.4785], ["C", 0.5, 0.3333, 0.4785], ["C", 0.6667, 0.6667, 0.4785], ["C", 0.8333, 0.0, 0.4785], ["C", 0.6667, 0.1667, 0.4785], ["C", 0.8333, 0.5, 0.4785], ["C", 0.0, 0.8333, 0.4785], ["C", 0.0, 0.3333, 0.4785], ["Si", 0.1667, 0.6667, 0.437], ["Si", 0.3333, 0.0, 0.437], ["Si", 0.1667, 0.1667, 0.437], ["Si", 0.3333, 0.5, 0.437], ["Si", 0.5, 0.8333, 0.437], ["Si", 0.5, 0.3333, 0.437], ["Si", 0.6667, 0.6667, 0.437], ["Si", 0.8333, 0.0, 0.437], ["Si", 0.6667, 0.1667, 0.437], ["Si", 0.8333, 0.5, 0.437], ["Si", 0.0, 0.8333, 0.437], ["Si", 0.0, 0.3333, 0.437], ["C", 1.0, 0.5, 0.4233], ["C", 0.1667, 0.8333, 0.4233], ["C", 0.0, 0.0, 0.4233], ["C", 0.1667, 0.3333, 0.4233], ["C", 0.3333, 0.6667, 0.4233], ["C", 0.3333, 0.1667, 0.4233], ["C", 0.5, 0.5, 0.4233], ["C", 0.6667, 0.8333, 0.4233], ["C", 0.5, 1.0, 0.4233], ["C", 0.6667, 0.3333, 0.4233], ["C", 0.8333, 0.6667, 0.4233], ["C", 0.8333, 0.1667, 0.4233], ["Si", 1.0, 0.5, 0.3816], ["Si", 0.1667, 0.8333, 0.3816], ["Si", 0.0, 0.0, 0.3816], ["Si", 0.1667, 0.3333, 0.3816], ["Si", 0.3333, 0.6667, 0.3816], ["Si", 0.3333, 0.1667, 0.3816], ["Si", 0.5, 0.5, 0.3816], ["Si", 0.6667, 0.8333, 0.3816], ["Si", 0.5, 1.0, 0.3816], ["Si", 0.6667, 0.3333, 0.3816], ["Si", 0.8333, 0.6667, 0.3816], ["Si", 0.8333, 0.1667, 0.3816], ["C", 0.1667, 0.6667, 0.3677], ["C", 0.3333, 0.0, 0.3677], ["C", 0.1667, 0.1667, 0.3677], ["C", 0.3333, 0.5, 0.3677], ["C", 0.5, 0.8333, 0.3677], ["C", 0.5, 0.3333, 0.3677], ["C", 0.6667, 0.6667, 0.3677], ["C", 0.8333, 0.0, 0.3677], ["C", 0.6667, 0.1667, 0.3677], ["C", 0.8333, 0.5, 0.3677], ["C", 0.0, 0.8333, 0.3677], ["C", 0.0, 0.3333, 0.3677], ["H", 0.1667, 0.6667, 0.3441], ["H", 0.3333, 0.0, 0.3441], ["H", 0.1667, 0.1667, 0.3441], ["H", 0.3333, 0.5, 0.3441], ["H", 0.5, 0.8333, 0.3441], ["H", 0.5, 0.3333, 0.3441], ["H", 0.6667, 0.6667, 0.3441], ["H", 0.8333, 0.0, 0.3441], ["H", 0.6667, 0.1667, 0.3441], ["H", 0.8333, 0.5, 0.3441], ["H", 0.0, 0.8333, 0.3441], ["H", 0.0, 0.3333, 0.3441], ["Si", 0.9944, 0.4954, 0.0011], ["Si", 0.1697, 0.8394, 0.9978], ["Si", 0.9988, 0.9992, 0.0008], ["Si", 0.1701, 0.341, 0.9994], ["Si", 0.3327, 0.6656, 0.0064], ["Si", 0.3262, 0.1628, 0.9947], ["Si", 0.5037, 0.4986, 0.0011], ["Si", 0.6633, 0.8309, 0.0005], ["Si", 0.5041, 0.0082, 0.0001], ["Si", 0.6668, 0.3341, 0.0019], ["Si", 0.832, 0.6652, 0.9998], ["Si", 0.8434, 0.1694, 0.998], ["C", 0.165, 0.6675, 0.0121], ["C", 0.3344, 0.0023, 0.0128], ["C", 0.166, 0.1691, 0.0127], ["C", 0.3394, 0.5022, 0.0146], ["C", 0.4987, 0.8359, 0.0137], ["C", 0.4953, 0.3286, 0.0136], ["C", 0.6673, 0.6676, 0.0142], ["C", 0.8305, 0.9983, 0.0134], ["C", 0.6739, 0.1698, 0.0133], ["C", 0.8336, 0.502, 0.015], ["C", 0.0007, 0.832, 0.0129], ["C", 0.0018, 0.3346, 0.015], ["Si", 0.1661, 0.6672, 0.0556], ["Si", 0.3333, 0.0015, 0.0545], ["Si", 0.1669, 0.1673, 0.0545], ["Si", 0.3346, 0.4996, 0.0563], ["Si", 0.4998, 0.834, 0.0561], ["Si", 0.4979, 0.3312, 0.055], ["Si", 0.6674, 0.6668, 0.0556], ["Si", 0.833, 0.0003, 0.0551], ["Si", 0.6687, 0.1678, 0.0551], ["Si", 0.8332, 0.5002, 0.0558], ["Si", 0.0002, 0.833, 0.0549], ["Si", 0.9993, 0.3322, 0.0556], ["C", 0.1667, 0.5, 0.0692], ["C", 0.3333, 0.8333, 0.0692], ["C", 0.1667, 1.0, 0.0692], ["C", 0.3333, 0.3333, 0.0692], ["C", 0.5, 0.6667, 0.0692], ["C", 0.5, 0.1667, 0.0692], ["C", 0.6667, 0.5, 0.0692], ["C", 0.8333, 0.8333, 0.0692], ["C", 0.6667, 1.0, 0.0692], ["C", 0.8333, 0.3333, 0.0692], ["C", 0.0, 0.6667, 0.0692], ["C", 0.0, 0.1667, 0.0692], ["Si", 0.1667, 0.5, 0.1109], ["Si", 0.3333, 0.8333, 0.1109], ["Si", 0.1667, 1.0, 0.1109], ["Si", 0.3333, 0.3333, 0.1109], ["Si", 0.5, 0.6667, 0.1109], ["Si", 0.5, 0.1667, 0.1109], ["Si", 0.6667, 0.5, 0.1109], ["Si", 0.8333, 0.8333, 0.1109], ["Si", 0.6667, 1.0, 0.1109], ["Si", 0.8333, 0.3333, 0.1109], ["Si", 0.0, 0.6667, 0.1109], ["Si", 0.0, 0.1667, 0.1109], ["C", 0.1667, 0.6667, 0.1247], ["C", 0.3333, 0.0, 0.1247], ["C", 0.1667, 0.1667, 0.1247], ["C", 0.3333, 0.5, 0.1247], ["C", 0.5, 0.8333, 0.1247], ["C", 0.5, 0.3333, 0.1247], ["C", 0.6667, 0.6667, 0.1247], ["C", 0.8333, 0.0, 0.1247], ["C", 0.6667, 0.1667, 0.1247], ["C", 0.8333, 0.5, 0.1247], ["C", 0.0, 0.8333, 0.1247], ["C", 0.0, 0.3333, 0.1247], ["Si", 0.1667, 0.6667, 0.1663], ["Si", 0.3333, 0.0, 0.1663], ["Si", 0.1667, 0.1667, 0.1663], ["Si", 0.3333, 0.5, 0.1663], ["Si", 0.5, 0.8333, 0.1663], ["Si", 0.5, 0.3333, 0.1663], ["Si", 0.6667, 0.6667, 0.1663], ["Si", 0.8333, 0.0, 0.1663], ["Si", 0.6667, 0.1667, 0.1663], ["Si", 0.8333, 0.5, 0.1663], ["Si", 0.0, 0.8333, 0.1663], ["Si", 0.0, 0.3333, 0.1663], ["C", 1.0, 0.5, 0.18], ["C", 0.1667, 0.8333, 0.18], ["C", 0.0, 0.0, 0.18], ["C", 0.1667, 0.3333, 0.18], ["C", 0.3333, 0.6667, 0.18], ["C", 0.3333, 0.1667, 0.18], ["C", 0.5, 0.5, 0.18], ["C", 0.6667, 0.8333, 0.18], ["C", 0.5, 1.0, 0.18], ["C", 0.6667, 0.3333, 0.18], ["C", 0.8333, 0.6667, 0.18], ["C", 0.8333, 0.1667, 0.18], ["Si", 1.0, 0.5, 0.2217], ["Si", 0.1667, 0.8333, 0.2217], ["Si", 0.0, 0.0, 0.2217], ["Si", 0.1667, 0.3333, 0.2217], ["Si", 0.3333, 0.6667, 0.2217], ["Si", 0.3333, 0.1667, 0.2217], ["Si", 0.5, 0.5, 0.2217], ["Si", 0.6667, 0.8333, 0.2217], ["Si", 0.5, 1.0, 0.2217], ["Si", 0.6667, 0.3333, 0.2217], ["Si", 0.8333, 0.6667, 0.2217], ["Si", 0.8333, 0.1667, 0.2217], ["C", 0.1667, 0.6667, 0.2356], ["C", 0.3333, 0.0, 0.2356], ["C", 0.1667, 0.1667, 0.2356], ["C", 0.3333, 0.5, 0.2356], ["C", 0.5, 0.8333, 0.2356], ["C", 0.5, 0.3333, 0.2356], ["C", 0.6667, 0.6667, 0.2356], ["C", 0.8333, 0.0, 0.2356], ["C", 0.6667, 0.1667, 0.2356], ["C", 0.8333, 0.5, 0.2356], ["C", 0.0, 0.8333, 0.2356], ["C", 0.0, 0.3333, 0.2356], ["H", 0.1667, 0.6667, 0.2592], ["H", 0.3333, 0.0, 0.2592], ["H", 0.1667, 0.1667, 0.2592], ["H", 0.3333, 0.5, 0.2592], ["H", 0.5, 0.8333, 0.2592], ["H", 0.5, 0.3333, 0.2592], ["H", 0.6667, 0.6667, 0.2592], ["H", 0.8333, 0.0, 0.2592], ["H", 0.6667, 0.1667, 0.2592], ["H", 0.8333, 0.5, 0.2592], ["H", 0.0, 0.8333, 0.2592], ["H", 0.0, 0.3333, 0.2592], ["O", 0.5197, 0.4935, 0.9645], ["Si", 0.2379, 0.9884, 0.9378], ["O", 0.4255, 0.0771, 0.7195], ["O", 0.1383, 0.7725, 0.7482], ["N", 0.5254, 0.4938, 0.6427], ["O", 0.9762, 0.7603, 0.8625], ["O", 0.6414, 0.2052, 0.9175], ["O", 0.6361, 0.8165, 0.9652], ["O", 0.6285, 0.4483, 0.9174], ["O", 0.6921, 0.6978, 0.8687], ["O", 0.7662, 0.5829, 0.8262], ["O", 0.8494, 0.4419, 0.8946], ["Si", 0.1146, 0.5373, 0.8254], ["Si", 0.6649, 0.4892, 0.9514], ["Si", 0.1222, 0.8058, 0.8824], ["N", 0.6871, 0.8786, 0.7261], ["O", 0.8134, 0.9328, 0.922], ["O", 0.0579, 0.4094, 0.9156], ["La", 0.8892, 0.1356, 0.7166], ["Si", 0.8645, 0.587, 0.7979], ["O", 0.6493, 0.9978, 0.7771], ["Si", 0.6651, 0.1697, 0.6528], ["N", 0.6258, 0.2941, 0.6391], ["Si", 0.0678, 0.1115, 0.7749], ["O", 0.5286, 0.0264, 0.9652], ["O", 0.2627, 0.2111, 0.8817], ["Si", 0.5771, 0.8656, 0.7538], ["Si", 0.8245, 0.7254, 0.8472], ["La", 0.9221, 0.6363, 0.6838], ["O", 0.5884, 0.3035, 0.8676], ["Si", 0.3502, 0.3424, 0.7741], ["O", 0.0666, 0.1536, 0.9189], ["Si", 0.1059, 0.4008, 0.7684], ["O", 0.9305, 0.7442, 0.7826], ["O", 0.0956, 0.6718, 0.9033], ["O", 0.3537, 0.2309, 0.7969], ["O", 0.4756, 0.3751, 0.7497], ["O", 0.4152, 0.4984, 0.8748], ["O", 0.6708, 0.1743, 0.6879], ["Si", 0.6513, 0.4746, 0.747], ["N", 0.0878, 0.4927, 0.8596], ["N", 0.2298, 0.7608, 0.6981], ["O", 0.9282, 0.8128, 0.7267], ["O", 0.5859, 0.0171, 0.6351], ["La", 0.3269, 0.3763, 0.9218], ["O", 0.2633, 0.8449, 0.8604], ["O", 0.4914, 0.2821, 0.6886], ["O", 0.6994, 0.4203, 0.7172], ["N", 0.8253, 0.6593, 0.64], ["O", 0.579, 0.936, 0.9178], ["Si", 0.6781, 0.3449, 0.8969], ["Si", 0.9199, 0.0256, 0.8328], ["N", 0.2949, 0.6785, 0.8169], ["Si", 0.36, 0.6239, 0.7876], ["O", 0.1738, 0.8509, 0.9621], ["N", 0.7574, 0.4557, 0.7733], ["Si", 0.3829, 0.8162, 0.8424], ["Si", 0.027, 0.3659, 0.9497], ["O", 0.7218, 0.2279, 0.8018], ["O", 0.0323, 0.0012, 0.6395], ["O", 0.1293, 0.3391, 0.6388], ["Si", 0.0038, 0.3588, 0.6549], ["Si", 0.3108, 0.9647, 0.6968], ["O", 0.3848, 0.4845, 0.795], ["Si", 0.0315, 0.8362, 0.7557], ["O", 0.8036, 0.6381, 0.9637], ["Si", 0.2537, 0.7248, 0.7364], ["N", 0.176, 0.2861, 0.7611], ["Si", 0.745, 0.7601, 0.7221], ["Si", 0.1535, 0.099, 0.665], ["O", 0.6692, 0.3537, 0.9664], ["Si", 0.106, 0.0784, 0.8905], ["Si", 0.5317, 0.6661, 0.878], ["O", 0.1788, 0.9902, 0.6873], ["O", 0.5073, 0.9694, 0.8273], ["Si", 0.6627, 0.0576, 0.81], ["N", 0.3051, 0.1475, 0.9574], ["O", 0.9981, 0.4923, 0.6378], ["O", 0.9851, 0.0467, 0.8661], ["O", 0.9982, 0.5719, 0.8088], ["N", 0.8922, 0.1837, 0.9599], ["N", 0.185, 0.3891, 0.9635], ["Si", 0.644, 0.8411, 0.93], ["O", 0.5493, 0.6852, 0.9145], ["O", 0.3693, 0.986, 0.9199], ["Si", 0.5852, 0.2314, 0.7121], ["O", 0.6547, 0.7906, 0.6395], ["O", 0.79, 0.0613, 0.8304], ["O", 0.8395, 0.2117, 0.6402], ["O", 0.0549, 0.1141, 0.8109], ["N", 0.2325, 0.5755, 0.757], ["O", 0.5217, 0.7328, 0.7772], ["Si", 0.0232, 0.5036, 0.8907], ["Si", 0.6776, 0.6604, 0.6547], ["N", 0.7224, 0.6801, 0.6896], ["O", 0.1282, 0.004, 0.7646], ["O", 0.8486, 0.8557, 0.826], ["O", 0.1033, 0.4075, 0.804], ["O", 0.6673, 0.2064, 0.7423], ["N", 0.1259, 0.9417, 0.9056], ["O", 0.3893, 0.96, 0.666], ["O", 0.0765, 0.1631, 0.6851], ["O", 0.3318, 0.6934, 0.6408], ["O", 0.9831, 0.9841, 0.9653], ["La", 0.4257, 0.3285, 0.8413], ["O", 0.9793, 0.4745, 0.9655], ["Si", 0.2804, 0.7857, 0.6608], ["Si", 0.5326, 0.0474, 0.9297], ["Si", 0.4887, 0.3235, 0.6552], ["O", 0.9815, 0.3761, 0.6883], ["O", 0.4795, 0.7718, 0.8642], ["O", 0.9154, 0.0579, 0.7602], ["O", 0.1519, 0.7911, 0.6406], ["Si", 0.9334, 0.0644, 0.9417], ["N", 0.3155, 0.1961, 0.6427], ["Si", 0.7698, 0.3022, 0.7694], ["O", 0.421, 0.8445, 0.742], ["O", 0.6813, 0.6363, 0.7477], ["O", 0.9356, 0.3374, 0.7576]]}, "definitions": "The barrier for holes is the channel's valence edge less the insulator's, and that for electrons is the insulator's conduction edge less the channel's. By our own rule, the glass's valence edge passes over one filled level for every 20 anions, which in oxides usually puts it 0.2 to 0.7 eV under the highest, and with nitrogen can put it further. Its conduction edge passes over up to as many empty levels that are spread over fewer than ten atoms.", "run_times": ["r²SCAN and HSE06 on the channel's crystal (8 atoms): 8 s on 16 vCPUs (Intel Xeon).", "melt, quench and vibrations of the glass with PET-MAD, 6 runs (111 atoms): 949 to 2,438 s each on 4 vCPUs (AMD EPYC, Intel Xeon).", "r²SCAN relaxation of the glass in the DFT code, 6 runs (111 atoms): 104 to 341 s each on 16 vCPUs (AMD EPYC, Intel Xeon).", "levels of the glass in the DFT code, once with HSE06 and twice with dielectric-dependent PBE0, 6 runs (111 atoms): 205 to 1,278 s each on 16 vCPUs (AMD EPYC, Intel Xeon).", "melt and quench of the insulator on the channel with PET-MAD, 10 runs (287 atoms): 772 to 1,752 s each on 16 vCPUs (AMD EPYC, Intel Xeon).", "r²SCAN relaxation of the stack in the DFT code, 10 runs (383 atoms): 191 to 485 s each on 16 vCPUs (AMD EPYC, Intel Xeon)."]}